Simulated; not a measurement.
{"formula": "Hf2ON2", "space_group": "P1", "property": "band gap under pressure", "method": {"name": "r²SCAN, from cells of slightly less and more volume with the shape and atoms relaxed, at 0 K", "program": "dft", "known_error": "In our tests of r²SCAN on nine mostly stiff crystals without moments, the gap's dE/d ln V was on average 1.0 eV from the measured one and its dE/dP 7 meV per GPa, though a soft crystal's error per GPa can be many times that."}, "notes": ["The slopes leave out spin–orbit coupling, which can change them.", "The remaining notes are on the crystal's structure and ground state.", "The gap in r²SCAN is typically 20 to 30% too narrow, by our tests."], "values": {"gap_slope_with_pressure_meV_per_GPa": -6.3, "gap_slope_with_log_volume_eV": 1.42, "least_direct_gap_slope_with_log_volume_eV": 1.07, "hydrostatic_bulk_modulus_GPa": 225}, "structure": {"cell": {"a": 8.693, "b": 8.703, "c": 8.711, "alpha": 109.41, "beta": 109.48, "gamma": 109.4}, "sites": [["Hf", "1a", 0, 0, 0], ["Hf", "1a", 0.0041, 0.4779, 0.4836], ["Hf", "1a", 0.0356, 0.2459, 0.776], ["Hf", "1a", 0.2165, 0.453, 0.2399], ["Hf", "1a", 0.2462, 0.6942, 0.9542], ["Hf", "1a", 0.2524, 0.2067, 0.4536], ["Hf", "1a", 0.2951, 0.0305, 0.7478], ["Hf", "1a", 0.4741, 0.7377, 0.6999], ["Hf", "1a", 0.4897, 0.4702, 0.9807], ["Hf", "1a", 0.5128, 0.9926, 0.5034], ["Hf", "1a", 0.534, 0.238, 0.2771], ["Hf", "1a", 0.7265, 0.9631, 0.2468], ["Hf", "1a", 0.7457, 0.7738, 0.5276], ["Hf", "1a", 0.7542, 0.2757, 0.0286], ["Hf", "1a", 0.7777, 0.5151, 0.7393], ["Hf", "1a", 0.9594, 0.7292, 0.2002], ["O", "1a", 0.0379, 0.9679, 0.7528], ["O", "1a", 0.059, 0.7664, 0.0136], ["O", "1a", 0.2295, 0.7636, 0.7345], ["O", "1a", 0.2308, 0.9407, 0.4548], ["O", "1a", 0.4503, 0.9522, 0.2138], ["O", "1a", 0.5137, 0.7352, 0.9625], ["O", "1a", 0.739, 0.7102, 0.2642], ["O", "1a", 0.7595, 0.5234, 0.4709], ["N", "1a", 0.0152, 0.5399, 0.2708], ["N", "1a", 0.2422, 0.4559, 0.5083], ["N", "1a", 0.2614, 0.2543, 0.7178], ["N", "1a", 0.2722, 0.2238, 0.2147], ["N", "1a", 0.2792, 0.5072, 0.0386], ["N", "1a", 0.4709, 0.7168, 0.4452], ["N", "1a", 0.4878, 0.2491, 0.0245], ["N", "1a", 0.5374, 0.2593, 0.5338], ["N", "1a", 0.5427, 0.0201, 0.7604], ["N", "1a", 0.7314, 0.4842, 0.9493], ["N", "1a", 0.7317, 0.7476, 0.7637], ["N", "1a", 0.7742, 0.2159, 0.2572], ["N", "1a", 0.7764, 0.0304, 0.5217], ["N", "1a", 0.954, 0.2124, 0.9752], ["N", "1a", 0.9657, 0.9928, 0.2287], ["N", "1a", 0.9894, 0.4497, 0.721]], "relaxed_in": "r²SCAN", "starting_structure": "a calculated one from the Materials Project"}, "ground_state": {"method": "r²SCAN", "program": "dft", "energy_above_hull_meV_per_atom": 2, "band_gap_eV": 2.37, "band_gap_with_spin_orbit_eV": 2.36, "magnetic_order": "none"}, "notes_on_the_results": {"notes": ["With 2% less and more volume (steps of 0.02 in ln V), and the shape and atoms relaxed, the pressure changes by +4.69 and −4.31 GPa, which is a bulk modulus of 225 GPa. Each 1% of volume changes a by 0.31%, b by 0.33% and c by 0.34%, and the angles too.", "The r²SCAN gap changes by −29 meV when squeezed and by +28 meV when stretched, so dE/d ln V is 1.42 eV and dE/dP is −6.3 meV per GPa.", "The least direct gap changes by −22 meV when squeezed and by +21 meV when stretched, so its dE/d ln V is 1.07 eV and its dE/dP is −4.7 meV per GPa."]}, "run_times": {"this_property": ["r²SCAN relaxation in a fixed cell, 9 runs (40 atoms, 96 k-points): from 2.8 min (3 steps) to 5.0 min (5 steps) on 16 vCPUs (AMD EPYC), summing to 34 min.", "r²SCAN single point with band energies, 3 runs (40 atoms, 3×3×3 k-mesh): from 51 s (bands at 53 k-points) to 57 s (bands at 54 k-points) on 16 vCPUs (AMD EPYC), summing to 2.7 min.", "Together these used 9.8 vCPU-hours."]}}